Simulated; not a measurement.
{"formula": "SiO2", "space_group": "P4_12_12", "property": "relaxed structure and formation energy", "method": {"name": "r²SCAN", "program": "dft", "known_error": "On oxides and halides in our tests, it missed measured formation enthalpies by 0.07 eV per atom and volumes by 1% on average. Its competing phases and elements may have used any of our builds. Put on one zero, their energies agreed within 0.13 meV per atom in nine of ten, but about one magnetic run in fifty ended in another state."}, "notes": ["A learned potential took the relaxation's first steps, and DFT finished it. No distortion of lower symmetry was looked for, except any that an order of spins or orbitals brings, so the crystal may be unstable against one.", "The hull is built from a list of measured and predicted phases of these elements, in the same method. Most of those were relaxed by a learned potential and then loosely by DFT, which in a few left the potential's cell as it was.", "The formation energy is relative to diamond Si and O₂ molecules.", "A real form can lie above another if it is made at high pressure or temperature. DFT can also misrank two forms, as r²SCAN puts rutile above anatase, and hcp Co above bcc.", "The gap in r²SCAN is typically 20 to 30% too narrow, by our tests."], "values": {"formation_energy_eV_per_atom": -3.015, "energy_above_hull_meV_per_atom": 7, "cohesive_energy_eV_per_atom": 6.46, "band_gap_eV": 6.34, "gap_is_direct": true, "least_direct_gap_eV": 6.34, "density_g_per_cm3": 2.32, "volume_Å3_per_atom": 14.32, "magnetic_order": "none", "dimensions_of_bonding": 3, "is_polar": false, "nearest_neighbours_Å": {"Si–O": 1.61}, "neighbours": {"Si": "4 O at 1.61 Å [SiO₄ tetrahedron]", "O": "2 Si at 1.61 Å (145° apart)"}, "shortest_distances_of_other_pairs_Å": {"Si–Si": 3.08}, "lowest_mixture_of_other_formulas": [{"formula": "Si6O13", "space_group": "C2/m", "share_of_atoms": 0.745, "formation_energy_eV_per_atom": -2.693, "structure_is_from": "the Materials Project"}, {"formula": "Si5O8", "space_group": "P1", "share_of_atoms": 0.255, "formation_energy_eV_per_atom": -2.453, "structure_is_from": "the Materials Project"}], "energy_above_that_mixture_meV_per_atom": -383}, "measured": ["Measured at 296 K: a = 4.971 Å and c = 6.928 Å (Pluth et al., Journal of Applied Physics, 1985; COD 9009686). The relaxed volume is 0.3% larger. In the measured cell, the relaxed fractional coordinates put every atom within 0.03 Å of its measured place.", "The measured enthalpy of formation is −3.138 eV per atom, at room temperature, taken here to be of the form with space group P4_12_12 (quoted by Friedrich et al., arXiv:1811.08952, 2018).", "The measured bulk modulus is 11.5 ± 0.7 GPa, by x-ray diffraction under pressure, on a single crystal (Downs and Palmer, American Mineralogist, 1994).", "Another published value of the bulk modulus is 16.4 GPa, a Voigt–Reuss–Hill average, at room temperature, from elastic constants by Brillouin scattering, on a single crystal (assessed by Pabst and Gregorová, Ceramics – Silikáty, 2013).", "The measured isotropic shear modulus is 39.1 GPa, a Voigt–Reuss–Hill average, at room temperature, from elastic constants by Brillouin scattering, on a single crystal (assessed by Pabst and Gregorová, Ceramics – Silikáty, 2013).", "The measured isotropic Young's modulus is 65.2 GPa, a Voigt–Reuss–Hill average, at room temperature, from elastic constants by Brillouin scattering, on a single crystal (assessed by Pabst and Gregorová, Ceramics – Silikáty, 2013).", "The measured isotropic Poisson's ratio is −0.164, a Voigt–Reuss–Hill average, at room temperature, from elastic constants by Brillouin scattering, on a single crystal (assessed by Pabst and Gregorová, Ceramics – Silikáty, 2013).", "The measured heat capacity is 14.98 J/(K·mol of atoms), at 298 K (assessed by Robie and Hemingway, U.S. Geological Survey Bulletin 2131, 1995).", "The measured standard entropy is 14.47 J/(K·mol of atoms), at 298 K (assessed by Robie and Hemingway, U.S. Geological Survey Bulletin 2131, 1995).", "The measured highest infrared-active phonon that isn't an LO mode is 1196 cm⁻¹, by infrared spectroscopy, on a powder (quoted by Coh and Vanderbilt, arXiv:0806.3737, 2008).", "The measured electronic permittivity is 2.2, along c (quoted by Donadio et al., arXiv:cond-mat/0308077, 2003).", "The measured electronic permittivity is 2.21, in the basal plane (quoted by Donadio et al., arXiv:cond-mat/0308077, 2003).", "The measured refractive index is 1.484, for light polarised along c (Swanson and Tatge, 1953).", "The measured refractive index is 1.486, for light polarised in the basal plane (Swanson and Tatge, 1953).", "The measured quadrupole coupling of its O atoms is 5.3 MHz, for ¹⁷O (quoted by Maher, thesis, 2012).", "The measured isotropic chemical shift of its O atoms is 40 ppm, relative to liquid water, by ¹⁷O NMR (quoted by Pedone et al., Journal of Chemical Theory and Computation, 2008).", "The measured isotropic chemical shift of its Si atoms is −108.5 ppm, relative to tetramethylsilane, by ²⁹Si NMR (quoted by Pedone et al., Journal of Chemical Theory and Computation, 2008).", "The measured asymmetry of the field gradient of its O atoms is 0.125 (quoted by Maher, thesis, 2012).", "The measured elastic constants are C₁₁ = 59.4 GPa, C₁₂ = 3.8 GPa, C₁₃ = −4.4 GPa, C₃₃ = 42.4 GPa, C₄₄ = 67.2 GPa and C₆₆ = 25.7 GPa, at room temperature, by Brillouin scattering, on a single crystal (quoted by Pabst and Gregorová, Ceramics – Silikáty, 2013).", "A measured enthalpy of formation is usually for about 298 K, and from the elements in their standard states. It includes zero-point motion and the heat that the compound and its elements take up from 0 K, which a calculated formation energy leaves out.", "Measured on SiO2 (amorphous, fused silica): band gap 9.0 eV (298 K).", "Measured on SiO2 (amorphous, fused silica): band gap 8.9 eV.", "Measured on SiO2 (phase not stated): band gap 9.0 eV (indirect).", "Measured: cohesive energy 6.377 eV per atom (α-cristobalite, 0 K).", "Measured: cohesive energy 1855.3 kJ/mol (α-cristobalite, 298 K, enthalpy of atomisation from thermochemical data).", "Measured: density 2.26 g/cm³ (cristobalite, X-ray density, phase in fly ash sintered at 1200 C, X-ray diffraction).", "Measured: formation enthalpy -909 kJ/mol (α-cristobalite, 298 K).", "Measured: formation enthalpy -909.5 kJ/mol (α-cristobalite, 298 K).", "Measured on SiO2 (P42/mnm): optical gap 8.75 eV (single crystal, 290 K, optical absorption threshold).", "Measured: volume 14.27 Å³/atom (diffraction).", "Measured: volume 14.27 Å³/atom (296 K, diffraction)."], "structure": {"cell": {"a": 4.982, "c": 6.921}, "sites": [["Si", "4a", 0.1979, 0.1979, 0], ["O", "8b", 0.1086, 0.7617, 0.4311]], "relaxed_in": "r²SCAN", "before_relaxation": {"source": "a calculated one from the Materials Project", "space_group": "P2_12_12_1", "cell": {"a": 6.876, "b": 7.012, "c": 7.013}, "sites": [["Si", "4a", 0.0077, 0.0551, 0.4956], ["Si", "4a", 0.2493, 0.7436, 0.3049], ["O", "4a", 0.0587, 0.68, 0.1863], ["O", "4a", 0.0754, 0.1963, 0.6643], ["O", "4a", 0.1769, 0.4303, 0.9362], ["O", "4a", 0.1897, 0.9209, 0.4395]]}}, "notes_on_the_results": {"notes": ["The crystal's relaxation began in space group P2_12_12_1 with 24 atoms in the primitive cell, and ended within 0.03 Å of the higher symmetry of space group P4_12_12.", "Through its 4 O, Si shares corners with 4 Si (Si–O–Si 145°).", "The crystal lies 7 meV per atom above another structure of this formula, a measured one (COD 9005017) in space group P3_221. That structure has a formation energy of −3.021 eV per atom and 12.6 Å³ per atom, and is listed with 9 atoms in its primitive cell. On its own mesh of k-points, that structure's gap is 6.6 eV in r²SCAN.", "No moments survive from a start with parallel spins.", "The band gap is direct, at Γ."]}, "run_times": {"relaxation_and_ground_state": ["The learned potential PET-MAD, first guess at the structure, which DFT may not use (24 atoms): 15 s on 4 vCPUs (AMD EPYC).", "r²SCAN single point, 3 runs: from 9 s (12 atoms, 216 k-points) to 27 s (24 atoms, 36 k-points, spin-polarised) on 4 vCPUs (AMD EPYC), summing to 47 s.", "r²SCAN relaxation, 3 runs (24 atoms): from 10 s (36 k-points, 6 steps) to 15 s (36 k-points, 7 steps) on 16 vCPUs (AMD EPYC), summing to 36 s.", "r²SCAN relaxation (12 atoms, 64 k-points, 2 steps): 7 s on 4 vCPUs (AMD EPYC).", "r²SCAN single point with band energies, 2 runs (12 atoms, 64 k-points): 7 s (bands at 3 k-points) and 13 s (bands at 58 k-points) on 4 vCPUs (AMD EPYC).", "Together these used 16 vCPU-minutes."]}}